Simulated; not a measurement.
{"formula": "SbSI", "space_group": "Pnma", "property": "Mössbauer parameters", "of": {"nucleus": "121Sb"}, "method": {"name": "r²SCAN+rVV10", "program": "dft", "known_error": "In our tests its isomer shifts missed 16 measured ones by 0.5 mm/s on average, and its quadrupole couplings missed 83 measured ones of various elements, three of them Sb's, by 10% in the median."}, "notes": ["The parameters are for atoms at rest. Velocities are for the γ ray of 37.13 keV. The coupling is eQVzz, for the ground level's tabulated quadrupole moment Q of −543 mb (Stone, IAEA, INDC(NDS)-0833, 2021).", "The isomer shift is against InSb, from the density at the nucleus by a straight line that is fitted to the measured shifts of 16 sites. In our tests that line put InSb itself at +0.47 mm/s, and not at zero. How well it ranks similar crystals hasn't been tested.", "Spin–orbit coupling is left out, which can move the gradients at and beside Sb and I. In our tests it moved some heavy elements' by next to nothing, and Bi's in Bi₂Se₃ by over half.", "The remaining notes are on the crystal's structure and ground state.", "The gap in r²SCAN+rVV10 is typically 20 to 30% too narrow, by our tests.", "With spin–orbit coupling a gap in r²SCAN+rVV10 is usually too narrow, so it needn't be nearer the real one than the gap without."], "caution": "The crystal's structure or ground state is in some doubt; see the notes after the results.", "structure": {"cell": {"a": 8.632, "b": 4.086, "c": 10.234}, "sites": [["Sb", "4c", 0.1174, 0.25, 0.1239], ["S", "4c", 0.3459, 0.25, 0.4549], ["I", "4c", 0.0092, 0.25, 0.6731]], "relaxed_in": "r²SCAN+rVV10", "starting_structure": "a measured one from the Crystallography Open Database"}, "values": {"sites": {"Sb": {"isomer_shift_mm_per_s": -6.4, "quadrupole_coupling_mm_per_s": 8.78, "Vzz_1e21_V_per_m2": -20.0, "asymmetry": 0.1, "Vzz_axis": "towards a neighbouring S"}}}, "ground_state": {"method": "r²SCAN+rVV10", "program": "dft", "energy_above_hull_meV_per_atom": 0, "magnetic_order": "none"}, "notes_on_the_results": {"notes": ["By Löwdin's projections, Sb's valence shell holds 1.90 s and 2.39 p electrons, of which the p orbital along the axis of Vzz holds 0.87 electrons, and the two across it 0.76 each on average. These counts move charge from anions to cations, so they compare only between sites with like neighbours, and to about 0.03 electron. In our tests an imbalance of under 0.2 electron followed the gradient poorly. In a few test crystals an s electron was worth about −19 mm/s of shift, and a p electron +1.", "The remaining notes are on the crystal's structure and ground state.", "Only estimates put some other structures of this formula higher, so one may still be lower. They rest on stored DFT results in the DFT code's r²SCAN, shifted by a fit to the scale of the DFT code's r²SCAN+rVV10. Only the shift depends on structures that a learned potential relaxed."]}, "run_times": {"this_property": ["r²SCAN+rVV10 single point with electric field gradients (12 atoms, 120 k-points): 22 s on 4 vCPUs (AMD EPYC).", "r²SCAN+rVV10 single point (12 atoms, 120 k-points): 34 s on 4 vCPUs (AMD EPYC).", "Together these used 3.7 vCPU-minutes."]}}